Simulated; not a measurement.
{"formula": "BaAu2ZnSn", "space_group": "I-4m2", "property": "optical response and colour of a metal", "method": {"name": "r²SCAN", "program": "dft", "known_error": "In our tests on 21 metals, its reflectance near 633 nm missed the measured one by 4 percentage points in the median, but by 19 to 28 in copper, TiN and AuAl₂, and in an earlier test by 38 in VN."}, "notes": ["The spectrum is that of independent particles, without local fields or spin–orbit coupling. The free electrons' damping isn't calculated, but taken as 0.1 eV. The transitions between bands are smeared by 0.1 eV, and their lifetimes, which would smooth peaks and dips, are left out.", "A reflectance is a flat surface's at normal incidence, and the colour is that of its mirror reflection in daylight. They and ε are means over polarisations. The film is free-standing and has that mean ε, and the sunlight is AM1.5G. The sphere is far smaller than the wavelength, and a value for a range is a mean over photon energy. The dip is the lowest clear local minimum from 390 to 750 nm, and its place is only rough.", "r²SCAN puts the filled d bands of Au too high, so any transitions from them begin too low, in a true metal by some tenths of an eV.", "The lowest plasmon is taken as the first energy at which ε₁ rises through zero with an ε₂ under 2, or under 5 if that zero is sharp. The strongest peak of energy loss can lie far higher. Over 8 eV ε₁ often grazes zero, so the plasmon can be many eV wide, and another zero could have counted. Its energy hasn't been tested against measurement."], "structure": {"cell": {"a": 4.654, "c": 11.39}, "sites": [["Ba", "2a", 0, 0, 0], ["Au", "4e", 0, 0, 0.3751], ["Zn", "2c", 0, 0.5, 0.25], ["Sn", "2d", 0, 0.5, 0.75]], "relaxed_in": "r²SCAN", "starting_structure": "a calculated one from the Alexandria database"}, "values": {"unscreened_plasma_energy_of_free_electrons_eV": 4.45, "least_unscreened_plasma_energy_over_polarisations_eV": 3.64, "polarisation_of_plasmon_and_onset": "across c", "lowest_plasmon_eV": 10.93, "interband_onset_eV": null, "reflectance_percent": {"450 nm": 65, "550 nm": 60, "633 nm": 65, "650 nm": 66}, "permittivity_at_633_nm": {"ε1": -9.6, "ε2": 18}, "dip_in_reflectance": {"wavelength_nm": 560, "reflectance_percent": 59}, "interband_ε2": {"0.5 eV": 30, "0.75 eV": 43, "1 eV": 30, "1.25 eV": 29, "1.5 eV": 31, "2 eV": 17, "3 eV": 5.8, "5 eV": 4.9}, "plasmonic_quality_−ε1/ε2_at_633_nm": 0.53, "colour_CIELAB": {"L*": 83, "a*": 1, "b*": -2, "C*": 2}, "sunlight_absorbed_by_an_opaque_piece_percent": 37, "daylight_through_a_10_nm_film_percent": 25, "width_of_hyperbolic_range_eV": 0.0, "absorption_of_a_small_sphere_in_water_um2_per_um3": {"400 to 700 nm": 22, "700 to 1350 nm": 4.5}, "mean_interband_ε2_from_800_to_2500_nm": 33}, "ground_state": {"method": "r²SCAN", "program": "dft", "energy_above_hull_meV_per_atom": 44, "magnetic_order": "none"}, "notes_on_the_results": {"notes": ["The free electrons' plasma energy is 4.45 eV (4.8 across c and 3.6 along c). The plasmon is given for light polarised across c, where the crystal conducts best. With the transitions between bands, the lowest plasmon lies at 10.93 eV, where that polarisation's ε₁ rises through zero and ε₂, with the free electrons' part, is 1.2.", "Up to 8 eV, the mean ε₂ of the transitions between bands has local peaks of 44 at 0.7 eV and 8.1 at 3.5 eV. For light polarised across c, the ε₂ of the transitions between bands is already over 1 at 0.3 eV, the lowest energy that is looked at, so no onset is given. A clear window, in which it stays under 1 just above the plasmon, is looked for only where the plasmon lies under 5 eV.", "At 633 nm, depending on the polarisation, it reflects 67% across c and 61% along c, a contrast of 6 points.", "The absorption of a small sphere of it in water has no strong, clear peak between 0.5 and 5 eV, but rises to 85 μm² per μm³ by 5 eV. The sphere's plasmon needs ε₁ near −3.5 and a small ε₂.", "From 0.94 eV to 1.59 eV, ε₁ is negative for one polarisation and positive for another, and that is the widest of several such stretches. But to count as hyperbolic it has to be larger in size than ε₂ in both, and no such range is 0.05 eV wide. Within that stretch it comes nearest at 1.32 eV, where ε is −8.7 + 30i across c and 17 + 28i along c."]}, "run_times": {"this_property": ["r²SCAN single point with independent-particle optics (5 atoms, 512 k-points, 78 bands, k·p interpolation between the k-points): 71 s on 4 vCPUs (AMD EPYC)."]}}